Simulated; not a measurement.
{"formula": "LaTi2Ir2", "space_group": "I4/mmm", "property": "surface energy and work function", "of": {"face": "(1 0 3)", "termination": "Ti, with Ir at 0.34 Å beneath it as cut"}, "method": {"name": "r²SCAN on a slab", "program": "dft", "known_error": "In our r²SCAN tests, work functions were 0.2 eV too low on average and up to 0.7 (37 faces of 16 crystals), and five elements' mean surface energies within 21% of measurement; compounds' are untested."}, "notes": ["The surface stress is rough: in our test on one face of a metal, it went from 0.8 to 1.9 N/m with the mesh and the thickness.", "The slab is bare and stoichiometric. A learned potential (PET-OMat) chose its cut and starting positions, from which r²SCAN relaxed it. A reconstruction may have been missed, and no other thickness was tried.", "The values leave out spin–orbit coupling."], "values": {"surface_energy_J_per_m2": 1.66, "work_function_eV": 3.33, "tensile_surface_stress_averaged_over_directions_N_per_m": 2.3, "outer_atoms_move_out_from_slab_middle_A": {"Ti": 0.01}}, "structure": {"cell": {"a": 4.302, "c": 10.825}, "sites": [["La", "2a", 0, 0, 0], ["Ti", "4d", 0, 0.5, 0.25], ["Ir", "4e", 0, 0, 0.376]], "relaxed_in": "r²SCAN", "starting_structure": "a calculated one from the Open Quantum Materials Database", "slab": {"atoms": 30, "thickness_A": 16.6, "surface_cell": {"a": 4.3, "b": 8.69, "gamma": 104.3}}}, "ground_state": {"method": "r²SCAN", "program": "dft", "energy_above_hull_meV_per_atom": 0, "magnetic_order": "none"}, "notes_on_the_results": {"notes": ["The cut breaks 16.6 La–Ti (3.46 Å), 11.0 La–Ir (3.33 Å), 5.5 Ti–Ir (2.55 Å), 5.5 Ti–Ti (3.04 Å) and 2.8 Ir–Ir (2.69 Å) bonds per nm², for the two new faces together."]}, "run_times": {"this_property": ["The learned potential PET-OMat, first guess at the structure, which DFT may not use (5 atoms): 10 s on 4 vCPUs (Intel Xeon).", "The learned potential PET-OMat, screening and relaxations of candidate slabs, 3 runs (at most 112 atoms): from 26 s (1 face) to 2.6 min (13 faces) on 16 vCPUs, summing to 3.6 min.", "r²SCAN relaxation in a fixed cell (15 atoms, 81 k-points, cell with vacuum, 4 steps): 63 s on 4 vCPUs (Intel Xeon 6975P-C).", "r²SCAN relaxation in a fixed cell (30 atoms, 45 k-points, cell with vacuum, 5 steps): 5 s on one H100 GPU.", "r²SCAN relaxation in a fixed cell, 3 runs (cell with vacuum): from 51 s (30 atoms, 45 k-points, 5 steps) to 3.0 min (40 atoms, 36 k-points, 6 steps) on 16 vCPUs, summing to 5.7 min.", "r²SCAN single point, 6 runs: from 49 s (5 atoms, 2,028 k-points) to 4.0 min (30 atoms, 91 k-points, cell with vacuum) on 4 vCPUs, summing to 11 min.", "r²SCAN single point, 4 runs: from 24 s (10 atoms, 1,105 k-points) to 6.3 min (40 atoms, 65 k-points, cell with vacuum) on 16 vCPUs (Intel Xeon), summing to 10 min.", "Together these used 6.0 vCPU-hours and 5 s of an H100.", "These runs were for 5 cuts of its faces together."]}}